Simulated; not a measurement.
{"formula": "Mn3Rh4Cu", "space_group": "Pmmm", "property": "electric field gradients and quadrupole couplings", "method": {"name": "r²SCAN", "program": "dft", "known_error": "In our tests on 74 crystals, none a known magnet or with a U, 83 quadrupole couplings lay typically 10% from the measured ones, but small ones can be far off, and in four salts with nearly degenerate d orbitals Fe's Mössbauer splittings were mostly 1.6 to 3 times too large."}, "notes": ["The gradients are for atoms at rest. Vzz is the tensor's principal value of largest size. A coupling is the size of eQVzz/h, for the isotope's tabulated quadrupole moment Q (Stone, IAEA, INDC(NDS)-0833, 2021). A site's number counts its element's sites in the structure's order.", "The gradients are those of the magnetic state, whose order, uneven filling of the orbitals or slight distortion can give a site a gradient or an asymmetry that the structure's symmetry forbids. Where it makes a site's atoms differ, the largest is given. An NQR line leaves out the hyperfine field of that order, which would split it.", "The remaining notes are on the crystal's structure and ground state.", "r²SCAN can give a metal moments that are too large, or that the real one lacks, and can choose the wrong order.", "r²SCAN's large moments on Mn made several metals' volumes over 5% too large in our tests."], "caution": "Some of these results are doubtful; see the notes after them.", "structure": {"cell": {"a": 3.054, "b": 4.206, "c": 8.446}, "sites": [["Mn", "1a", 0, 0, 0], ["Mn", "2r", 0, 0.5, 0.2531], ["Rh", "1f", 0.5, 0.5, 0], ["Rh", "1h", 0.5, 0.5, 0.5], ["Rh", "2s", 0.5, 0, 0.2523], ["Cu", "1c", 0, 0, 0.5]], "relaxed_in": "r²SCAN", "starting_structure": "a calculated one from the Alexandria database"}, "values": {"sites": {"Mn1": {"Vzz_1e21_V_per_m2": -0.62, "asymmetry": 0.31, "isotope": "55Mn", "quadrupole_coupling_size_MHz": 4.93, "highest_NQR_line_MHz": 1.45}, "Mn2": {"Vzz_1e21_V_per_m2": 0.83, "asymmetry": 0.57, "isotope": "55Mn", "quadrupole_coupling_size_MHz": 6.63, "highest_NQR_line_MHz": 1.88}, "Rh1": {"Vzz_1e21_V_per_m2": 1.89, "asymmetry": 0.26}, "Rh2": {"Vzz_1e21_V_per_m2": -2.48, "asymmetry": 0.59}, "Rh3": {"Vzz_1e21_V_per_m2": 2.33, "asymmetry": 0.99}, "Cu": {"Vzz_1e21_V_per_m2": -0.65, "asymmetry": 0.66, "Vzz_axis": "along a", "isotope": "63Cu", "quadrupole_coupling_size_MHz": 3.43, "highest_NQR_line_MHz": 1.83}}}, "ground_state": {"method": "r²SCAN", "program": "dft", "energy_above_hull_meV_per_atom": 29, "magnetic_order": "antiferromagnetic"}, "notes_on_the_results": {"notes": ["At Cu, a coarser mesh of k-points changes the gradient by 8%.", "By Löwdin's projections, Cu's d orbitals hold 9.68 electrons, and dxy + dx²−y² − (dxz + dyz)/2 − dz² is −0.02, with z along the axis of Vzz. These counts move charge from anions to cations, so they compare only between sites with like neighbours, and to about 0.03 electron. A positive imbalance makes Vzz more positive, but uneven p orbitals, which aren't counted, often outweigh it.", "At Mn1, Mn2, Rh1, Rh2 and Rh3, a coarser mesh of k-points may change the gradient by up to a quarter, or by 0.04 × 10²¹ V/m² where it is small.", "Where the asymmetry is near 1, Vzz's sign and axis say little."]}, "run_times": {"this_property": ["r²SCAN single point with electric field gradients, 2 runs (16 atoms, spin-polarised): 39 s (384 k-points) and 2.2 min (864 k-points) on 16 vCPUs.", "r²SCAN single point (16 atoms, 384 k-points, spin-polarised): 2.4 min on 16 vCPUs (Intel Xeon).", "Together these used 85 vCPU-minutes."]}}